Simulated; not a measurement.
{"formula": "K2NaMoF6", "space_group": "Fm-3m", "property": "a calculation that gave no result", "of": {"calculation": "magnetocrystalline anisotropy", "settings": {"functional": "r2SCAN", "self-consistent": false}}, "method": {"name": "magnetocrystalline anisotropy, for the crystal as relaxed in r²SCAN+U (U = 2.7 eV on Mo)", "program": "dft"}, "notes": ["The remaining notes are on the crystal's structure and ground state.", "A real form can lie above another if it is made at high pressure or temperature. DFT can also misrank two forms, as r²SCAN puts rutile above anatase, and hcp Co above bcc.", "The gap in r²SCAN+U may be too narrow, but a U on Mo or W can also open a gap in a crystal that is really a metal.", "r²SCAN+U can choose the wrong magnetic order, or give one to a crystal that really has none."], "caution": "The crystal's structure or ground state is in some doubt; see the notes after the results.", "structure": {"cell": {"a": 8.498}, "sites": [["K", "8c", 0.25, 0.25, 0.25], ["Na", "4a", 0, 0, 0], ["Mo", "4b", 0.5, 0.5, 0.5], ["F", "24e", 0.2585, 0, 0]], "relaxed_in": "r²SCAN+U (U = 2.7 eV on Mo)", "starting_structure": "a measured one from the Crystallography Open Database"}, "ground_state": {"method": "r²SCAN+U", "program": "dft", "energy_above_hull_meV_per_atom": 8, "magnetic_order": "ferromagnetic", "kind_of_order_is_decided_in_this_method": false}, "notes_on_the_results": {"notes": ["It gave no orbital moments. In r²SCAN the spin moments within atomic spheres are Mo 1.70, F 0.04 μB. This calculation leaves out the U, so its moments and gap differ from the ground state's. The net spin moment gives μ₀M = 0.23 T. Without spin–orbit coupling, and on a rough k-mesh, the gap is about 3.0 eV. The crystal and its order are cubic, so to second order in the coupling no direction is favoured. The fourth-order constant that is left isn't calculated. No orbital moments are given, since they come from second variation, which fails for this crystal. The finest k-mesh has 64 points, with a smearing of 0.05 eV.", "The remaining notes are on the crystal's structure and ground state.", "The crystal lies 8 meV per atom above another structure of this formula, one from Alexandria in space group P2_1/c.", "The magnetic order is undecided, since the lowest states are too close to rank with confidence.", "The gap depends on the order: in r²SCAN+U and on the same k-points, another state, with opposed spins and no net moment, has a gap that is 0.11 eV wider."]}, "run_times": {"this_calculation": ["r²SCAN single point with force-theorem magnetic anisotropy, stopped by an error (10 atoms, 4×4×4 k-mesh, spin-polarised): 8 s on 16 vCPUs (AMD EPYC).", "r²SCAN single point (10 atoms, 4×4×4 k-mesh, spin-polarised): 7 s on 4 vCPUs (AMD EPYC).", "Together these used 2.6 vCPU-minutes."]}}